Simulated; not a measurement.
{"material": "amorphous SiO₂/largely crystalline HfO₂ with an oxide layer of 50% Gd and 50% La, at 10.9×10¹⁴ cations/cm²", "family": "thinner and thicker dipole layers between amorphous silica and largely crystalline hafnia", "design": {"dopant": "Gd", "codopant": "La", "share": 50, "cations": 12}, "added_cations_1e14_per_cm2": {"Gd": 5.44, "La": 5.44}, "method": "Learned potentials made this structure. NEP89 quenched the two films, and PET-MAD relaxed them, and then, with every mass set to 25 u, melted the middle of the stack at 5000 K, held it at 3200 K for 4.5 ps, cooled it to 1400 K in 9 ps and then to 100 K, and relaxed it. r²SCAN in VASP at 420 eV (PAW, Γ point, dipole correction) then relaxed it for up to 12 steps, towards 0.12 eV/Å. Atoms tagged 0 stayed where the potentials put them, and those tagged 2 moved as one body. A threshold shift is the vacuum step of a blank, which is the same stack with a layer of HfO₂, less this stack's. The learned potential is poor for open 4f shells, so it melted Y in place of Gd, and only the DFT relaxation tells the two apart. There Gd is trivalent, with its 4f electrons held in the core, so their levels are left out of the gap. Our DFT code has no PAW file of Eu, Gd or Yb with 4f in the core, so VASP calculated these cells. The undoped ones are our DFT code's. The blank's layer has as many cations as this one. What HSE06 adds to the blank is taken from a blank with eight. No cell was tested for whether bonds still join the silica to the hafnia.", "check_against_measurements": "At this dose the method failed its check. With La, Al and Y, mean shifts from the blank were 0.37 V off, where predicting no shift gives 0.29, though the three came out in the measured order. From the stack with no layer, which wasn't the check's zero, they were 0.20 V off. The measured values were interpolated or scaled from other doses, and the other elements and quantities are unchecked at this one. Measured with Gd alone, in other stacks: about −0.35 V from a cap of unknown dose, though +0.11 V without the gate's silicon overlayer (Caraveo-Frescas et al., Applied Physics Letters, 2012). Measured with La alone, in other stacks: −55 mV for each 10¹⁴/cm² (Suarez-Segovia et al., IEEE Electron Device Letters), and −0.35 V from a cap of unknown dose (Sato et al., VLSI Symposium 2008).", "limits": "There is no silicon channel, gate metal or fixed charge, and the layer was put at the interface by hand. The potentials have no explicit long-range electrostatics. PET-MAD's energies favour large dipoles more than r²SCAN's do, so it probably exaggerates differences between layers. The slab's free faces can set its gap. The melt's height is fixed by an assumed volume for each oxide, which the added thickness mostly repeats.", "note": "This is one small glass. Its step scatters from glass to glass by 0.6 to 1.2 V, depending on the layer, so only the mean of many is a prediction. A state's shares are of its weight inside VASP's PAW spheres, and another division would give other shares.", "zero_of_the_shifts": "The blank only adds HfO₂ to HfO₂, which should shift nothing, yet its vacuum step lies 0.41 ± 0.05 V from that of the stack with no layer, for an unknown cause. So the zero of these shifts is unsure by about that much, and those from the blank were mostly more negative than the measured ones.", "threshold_shift_of_all_cells_V": {"mean": -0.717, "standard_error": 0.077, "cells": 127, "mean_from_the_stack_with_no_layer": -0.307}, "r2SCAN": {"vacuum_step_hafnia_less_silica_eV": -1.805, "slab_gap_eV": 4.144, "highest_filled_state_shares": {"O": 0.94, "Si": 0.0, "Hf": 0.0, "La": 0.02, "Gd": 0.03}, "lowest_empty_state_shares": {"O": 0.15, "Si": 0.0, "Hf": 0.85, "La": 0.0, "Gd": 0.0}, "threshold_shift_V": -0.177, "largest_force_left_eV_per_angstrom": 0.148, "dopants": {"Gd": {"effective_coordination_number": 5.39, "oxygen_bond_angstrom": 2.296, "share_of_its_oxygens_on_Si": 0.6, "share_of_its_oxygens_on_Hf": 0.28}, "La": {"effective_coordination_number": 5.81, "oxygen_bond_angstrom": 2.443, "share_of_its_oxygens_on_Si": 0.41, "share_of_its_oxygens_on_Hf": 0.48}}, "Si_O_Si_bridges": 38, "oxygens_on_one_Si": 20, "O_O_bonds": 0}, "structure_from_the_learned_potentials": {"cell_angstrom": [10.5, 10.5, 30.0], "elements": "O O O O Si O Si O O O O O Si O O Si Si Si O Si Si O O O Si O Si O O Si O O O Si O O O O O Si Si O O Si O O O O O Si Si O O O O O O Si Si O Si O O O Si Si O O Si O O Si O O Hf Hf O O O O O O O O O Hf Hf O Hf O Hf Hf Hf Hf O O Hf O Hf O O O O O O O O Hf Hf O Hf Hf Hf O O O Hf O O O O O O Hf O Hf O O O O O O Hf Hf O O O Hf O O O O Hf Hf O O O La O O La O O La O La O O Gd O Gd O O La O O Gd Gd O Gd O Gd La O", "tags": "101100001101111010111001000011101101111100010001011101000000111001010010112112121122211212111222212212111212222211222221211211111212212111122212111111111111111111111111111111", "positions_angstrom": [[4.975, 5.952, 10.33], [8.443, 6.073, 7.65], [4.34, 6.604, 12.72], [6.562, 2.052, 10.113], [9.724, 2.888, 8.132], [2.887, 0.908, 7.836], [4.263, 3.494, 6.804], [10.034, 6.24, 5.64], [0.732, 8.963, 9.992], [2.457, 3.594, 18.844], [4.219, 4.968, 6.137], [8.969, 8.416, 12.364], [3.354, 1.842, 9.084], [3.738, 3.458, 11.729], [2.83, 7.917, 14.639], [7.697, 0.242, 5.662], [1.15, 3.566, 17.796], [8.454, 5.959, 6.017], [4.355, 0.88, 9.899], [3.729, 6.638, 14.222], [5.569, 5.934, 11.87], [3.634, 6.554, 7.999], [2.22, 6.694, 5.835], [1.857, 9.657, 12.147], [1.938, 1.7, 6.75], [7.77, 4.581, 5.427], [6.352, 8.117, 5.921], [4.83, 7.526, 5.777], [6.859, 6.946, 11.872], [5.873, 0.597, 10.381], [9.008, 6.468, 10.318], [3.028, 2.708, 6.048], [8.904, 8.857, 8.825], [8.792, 5.404, 9.113], [8.655, 2.882, 6.944], [7.67, 4.334, 9.681], [7.18, 1.811, 14.262], [8.999, 5.78, 12.915], [2.144, 2.392, 10.039], [7.943, 2.853, 10.31], [7.491, 9.409, 8.304], [9.236, 10.458, 5.218], [0.541, 7.594, 7.735], [2.432, 3.801, 10.894], [6.641, 9.567, 5.189], [3.904, 3.24, 8.396], [10.012, 4.357, 8.766], [6.629, 9.914, 9.592], [6.643, 8.289, 7.504], [3.541, 6.354, 9.636], [8.514, 6.944, 11.862], [10.381, 7.282, 15.308], [7.672, 0.173, 7.296], [9.132, 2.078, 9.438], [0.144, 10.117, 7.503], [0.609, 8.67, 5.334], [5.844, 3.1, 6.633], [0.024, 8.908, 8.583], [0.727, 7.261, 6.135], [7.322, 1.73, 5.109], [1.716, 8.356, 11.178], [8.27, 6.647, 17.003], [2.964, 7.718, 10.324], [1.306, 0.767, 5.578], [0.179, 10.134, 5.872], [9.032, 7.765, 16.111], [0.671, 2.4, 7.551], [2.514, 5.132, 9.97], [3.73, 6.478, 6.401], [7.495, 7.1, 5.375], [5.882, 0.398, 11.981], [7.357, 3.101, 6.016], [1.414, 9.921, 15.802], [5.263, 7.19, 19.158], [7.497, 7.254, 24.463], [1.281, 0.338, 20.677], [10.466, 0.383, 19.036], [8.645, 2.004, 24.89], [10.418, 5.483, 21.146], [8.971, 3.756, 23.078], [7.604, 2.021, 21.054], [10.334, 9.04, 21.13], [3.394, 5.5, 24.888], [0.997, 3.751, 22.885], [0.958, 9.004, 24.843], [3.855, 9.084, 19.458], [8.904, 1.878, 19.455], [8.646, 9.002, 24.891], [6.531, 3.774, 20.738], [6.246, 3.756, 22.878], [3.882, 5.539, 19.418], [6.578, 1.798, 16.242], [1.262, 7.23, 20.751], [7.497, 3.754, 24.464], [3.4, 9.008, 24.887], [6.204, 9.006, 24.832], [4.836, 9.006, 23.357], [5.89, 10.374, 15.849], [10.088, 9.005, 23.368], [3.4, 2.005, 24.886], [8.31, 1.534, 17.293], [3.716, 3.754, 23.07], [2.393, 9.101, 20.947], [5.024, 3.826, 19.386], [2.708, 7.314, 19.275], [3.721, 7.255, 23.078], [4.251, 2.259, 14.73], [4.836, 2.006, 23.357], [7.5, 0.253, 24.464], [0.956, 2.006, 24.845], [10.088, 2.005, 23.37], [2.25, 3.753, 24.467], [6.39, 0.36, 20.819], [2.382, 5.382, 20.815], [8.969, 7.257, 23.072], [6.2, 5.505, 24.835], [2.25, 7.254, 24.468], [6.247, 7.253, 22.876], [0.999, 7.257, 22.884], [7.592, 5.471, 20.833], [3.72, 0.257, 23.07], [5.076, 5.562, 21.241], [10.494, 3.348, 19.024], [2.255, 0.254, 24.469], [0.167, 7.416, 19.041], [6.441, 7.116, 20.803], [7.974, 10.488, 19.656], [7.799, 3.546, 19.107], [10.31, 1.984, 21.186], [0.952, 5.509, 24.836], [7.93, 7.801, 19.667], [8.642, 5.507, 24.887], [4.834, 5.504, 23.359], [3.958, 2.008, 19.36], [6.204, 2.007, 24.831], [5.329, 8.997, 21.162], [3.668, 5.612, 17.439], [1.179, 3.717, 20.792], [5.018, 6.455, 15.222], [8.973, 0.254, 23.078], [0.998, 0.253, 22.888], [6.248, 0.254, 22.878], [9.404, 9.053, 19.244], [10.084, 5.508, 23.363], [0.779, 5.032, 17.268], [7.832, 8.34, 15.181], [1.114, 7.214, 12.214], [1.931, 7.185, 16.933], [1.231, 2.298, 16.815], [4.69, 2.159, 17.353], [0.02, 1.924, 12.476], [5.184, 0.263, 19.239], [2.761, 5.331, 14.536], [9.058, 5.524, 18.915], [9.825, 0.24, 14.12], [7.54, 9.956, 13.571], [6.094, 4.543, 12.601], [10.071, 3.442, 14.038], [5.188, 2.424, 12.838], [8.412, 2.789, 11.856], [7.928, 4.0, 13.909], [1.141, 3.917, 11.876], [2.403, 2.06, 20.895], [5.949, 7.926, 16.731], [3.859, 8.844, 17.423], [9.436, 9.038, 17.13], [0.776, 8.909, 13.874], [0.662, 5.356, 13.453], [6.559, 3.813, 15.79], [4.407, 4.203, 15.923], [5.075, 1.972, 21.169], [10.242, 0.66, 16.356], [3.469, 0.409, 16.159], [2.694, 0.316, 19.043]]}, "structure_after_r2SCAN": {"cell_angstrom": [10.5, 10.5, 30.0], "elements": "O O O O Si O Si O O O O O Si O O Si Si Si O Si Si O O O Si O Si O O Si O O O Si O O O O O Si Si O O Si O O O O O Si Si O O O O O O Si Si O Si O O O Si Si O O Si O O Si O O Hf Hf O O O O O O O O O Hf Hf O Hf O Hf Hf Hf Hf O O Hf O Hf O O O O O O O O Hf Hf O Hf Hf Hf O O O Hf O O O O O O Hf O Hf O O O O O O Hf Hf O O O Hf O O O O Hf Hf O O O La O O La O O La O La O O Gd O Gd O O La O O Gd Gd O Gd O Gd La O", "tags": "101100001101111010111001000011101101111100010001011101000000111001010010112112121122211212111222212212111212222211222221211211111212212111122212111111111111111111111111111111", "positions_angstrom": [[5.093, 6.012, 10.188], [8.443, 6.073, 7.65], [4.451, 6.769, 12.495], [6.549, 2.064, 10.095], [9.724, 2.888, 8.132], [2.887, 0.908, 7.836], [4.263, 3.494, 6.804], [10.034, 6.24, 5.64], [0.795, 9.012, 9.95], [2.698, 3.814, 18.484], [4.219, 4.968, 6.137], [9.11, 8.548, 12.2], [3.334, 1.856, 9.086], [3.844, 3.544, 11.57], [3.095, 8.105, 14.484], [7.697, 0.242, 5.662], [1.372, 3.768, 17.466], [8.454, 5.959, 6.017], [4.337, 0.904, 9.904], [3.91, 6.782, 14.016], [5.702, 6.066, 11.711], [3.634, 6.554, 7.999], [2.22, 6.694, 5.835], [2.064, 9.783, 11.99], [1.938, 1.7, 6.75], [7.77, 4.581, 5.427], [6.352, 8.117, 5.921], [4.83, 7.526, 5.777], [6.982, 7.086, 11.716], [5.856, 0.596, 10.344], [9.114, 6.503, 10.255], [3.028, 2.708, 6.048], [8.905, 8.87, 8.84], [8.816, 5.424, 9.096], [8.655, 2.882, 6.944], [7.668, 4.369, 9.652], [7.335, 1.9, 14.146], [9.104, 5.925, 12.837], [2.128, 2.455, 10.029], [7.925, 2.885, 10.266], [7.491, 9.409, 8.304], [9.236, 10.458, 5.218], [0.541, 7.594, 7.735], [2.492, 3.895, 10.832], [6.641, 9.567, 5.189], [3.904, 3.24, 8.396], [10.012, 4.357, 8.766], [6.609, 9.919, 9.567], [6.643, 8.289, 7.504], [3.62, 6.42, 9.604], [8.632, 7.064, 11.76], [10.548, 7.383, 15.094], [7.672, 0.173, 7.296], [9.126, 2.083, 9.436], [0.144, 10.117, 7.503], [0.609, 8.67, 5.334], [5.844, 3.1, 6.633], [0.024, 8.908, 8.583], [0.727, 7.261, 6.135], [7.322, 1.73, 5.109], [1.867, 8.452, 11.072], [8.43, 6.738, 16.726], [3.105, 7.832, 10.22], [1.306, 0.767, 5.578], [0.179, 10.134, 5.872], [9.188, 7.879, 15.866], [0.671, 2.4, 7.551], [2.556, 5.239, 9.946], [3.73, 6.478, 6.401], [7.495, 7.1, 5.375], [5.903, 0.395, 11.94], [7.357, 3.101, 6.016], [1.552, 10.027, 15.637], [5.517, 7.39, 18.838], [7.753, 7.476, 24.102], [1.514, 0.55, 20.336], [10.697, 0.576, 18.705], [8.9, 2.226, 24.53], [10.664, 5.702, 20.813], [9.227, 3.977, 22.717], [7.816, 2.236, 20.729], [10.583, 9.246, 20.802], [3.65, 5.722, 24.528], [1.253, 3.973, 22.525], [1.214, 9.225, 24.483], [4.091, 9.309, 19.168], [9.133, 2.072, 19.17], [8.902, 9.224, 24.531], [6.756, 3.982, 20.383], [6.501, 3.978, 22.518], [4.124, 5.765, 19.106], [6.742, 1.882, 16.073], [1.504, 7.448, 20.427], [7.753, 3.976, 24.104], [3.656, 9.229, 24.527], [6.46, 9.227, 24.472], [5.092, 9.228, 22.997], [6.068, 10.483, 15.625], [10.344, 9.226, 23.008], [3.655, 2.226, 24.526], [8.483, 1.674, 17.098], [3.972, 3.976, 22.71], [2.625, 9.333, 20.635], [5.248, 4.033, 19.033], [2.977, 7.532, 19.034], [3.976, 7.477, 22.717], [4.273, 2.364, 14.467], [5.092, 2.228, 22.997], [7.756, 0.475, 24.104], [1.211, 2.228, 24.485], [10.344, 2.227, 23.009], [2.506, 3.975, 24.107], [6.622, 0.579, 20.484], [2.616, 5.571, 20.478], [9.225, 7.479, 22.712], [6.455, 5.727, 24.474], [2.506, 7.476, 24.108], [6.502, 7.475, 22.516], [1.254, 7.479, 22.524], [7.81, 5.674, 20.494], [3.975, 0.479, 22.71], [5.318, 5.782, 20.902], [10.734, 3.537, 18.698], [2.51, 0.476, 24.109], [0.427, 7.631, 18.725], [6.691, 7.327, 20.458], [8.247, 10.673, 19.428], [8.043, 3.737, 18.802], [10.547, 2.196, 20.857], [1.208, 5.73, 24.476], [8.186, 7.989, 19.344], [8.898, 5.729, 24.527], [5.089, 5.726, 22.999], [4.176, 2.215, 19.044], [6.46, 2.229, 24.471], [5.575, 9.212, 20.825], [3.899, 5.901, 17.156], [1.426, 3.932, 20.451], [5.259, 6.515, 14.916], [9.228, 0.476, 22.718], [1.254, 0.475, 22.528], [6.503, 0.475, 22.518], [9.635, 9.251, 18.929], [10.34, 5.729, 23.003], [0.981, 5.219, 16.906], [8.005, 8.456, 14.925], [1.273, 7.328, 12.124], [2.115, 7.43, 16.684], [1.471, 2.491, 16.498], [4.842, 2.283, 17.07], [0.102, 2.071, 12.276], [5.423, 0.485, 18.918], [2.914, 5.513, 14.364], [9.305, 5.714, 18.626], [10.0, 0.398, 13.878], [7.665, 10.101, 13.381], [6.2, 4.684, 12.448], [10.156, 3.52, 13.966], [5.337, 2.535, 12.643], [8.401, 2.846, 11.806], [8.021, 4.152, 13.812], [1.244, 4.044, 11.853], [2.624, 2.288, 20.553], [6.081, 8.004, 16.43], [4.058, 9.036, 17.175], [9.589, 9.169, 16.858], [0.889, 9.063, 13.679], [0.76, 5.484, 13.474], [6.652, 3.883, 15.628], [4.503, 4.297, 15.718], [5.307, 2.197, 20.835], [10.416, 0.894, 16.078], [3.637, 0.518, 15.859], [2.928, 0.525, 18.753]]}, "run_times": ["melt and quench of 2 cells with the learned potential PET-MAD, 64 runs (174 atoms): 2,532 to 4,941 s each on 4 vCPUs (AMD EPYC, Intel Xeon).", "r²SCAN relaxation in VASP, 127 runs (174 atoms): 2,236 to 8,205 s each on 16 vCPUs (AMD EPYC, Intel Xeon).", "HSE06 single point in VASP, 4 runs (174 atoms): 1,864 to 2,504 s each on 16 vCPUs (AMD EPYC, Intel Xeon)."]}